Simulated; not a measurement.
{"material": "amorphous Ge₃₈S₃₃Se₂₉", "family": "selector and phase-change alloys", "design": {"base": "Ge", "second": "Se", "second_percent": 29, "third": "S", "third_percent": 33, "fourth": null, "fourth_percent": 0}, "nominal_atomic_percent": {"Ge": 38.0, "S": 33.0, "Se": 29.0}, "method": "One cell of this glass, which learned potentials quenched from the melt and DFT then relaxed. One cell's values scatter about the glass's. The melts were cooled under a load, which was chosen to bring six trial glasses near their measured densities. So fast a quench leaves more disorder than a real glass has, and the composition may really crystallise or unmix. VASP then calculated the cells in r²SCAN+rVV10 at one k-point, without spin. A cell counts as relaxed if no force is over 0.15 eV/Å. A learned potential proposes how the ions follow a strain or a field, and directions in which it slides are pinned. That can leave one cell's modulus a fifth too high. The moduli are Voigt's averages, an upper bound. Neighbours are counted within 0.4 Å of the sum of their covalent radii but not across four-membered rings, and their means are over the atoms. The mean bond length averages each kind of bond's median. The formation energy is from the elements' crystals and molecules, whose runs had their own cutoff and k-meshes, with no correction. The electrons' responses are plain r²SCAN's. The spectrum is of independent electrons on a finer mesh, with the empty bands raised by HSE06's shift. Tauc's line is fitted where α is 100,000 to 400,000 per cm. The index is at 1550 nm, from that spectrum alone. The index leaves out the defects' absorption, below the Tauc gap or under 0.25 eV in r²SCAN. A nearly gapless cell's index can be a fifth from the others'.", "check_against_measurements": {"summary": "Against measurements on chalcogenide films and glasses, this method's mean error, and its root-mean-square error in a change, were: density 3% low and 4% (32 cases, and 1 with no value); Young's modulus 14% low and 20% (32 cases); index 7% high and 11% (18 cases); dielectric constant κ 4% high and 24% (8 cases, and 2 with no value); Tauc gap 22% low and 29% (27 cases). Over amorphous materials of all sorts, they were 1% high and 2% for 50 bond lengths, and 1% high and 13% for 53 coordination numbers. Between like materials the Tauc gap did no better than predicting no change. There were too few cases to judge dielectric constant κ. No formation energy or thermal conductivity was compared.", "properties": {"density": {"bar": "met", "least_change_taken_as_resolved": "10%"}, "Young's modulus": {"bar": "missed, with an error in a change of 20%, against a bar of 13% and 44% for predicting no change", "least_change_taken_as_resolved": "22%"}, "refractive index": {"bar": "missed, with an error in a change of 11%, against a bar of 3.5% and 22% for predicting no change", "least_change_taken_as_resolved": "13%"}, "mean bond length": {"bar": "missed, with an error in a change of 2.7% among films, against a bar of 2% and 22% for predicting no change", "least_change_taken_as_resolved": "4%"}, "mean coordination number": {"bar": "missed, with an error in a change of 13% (15% among films), against a bar of 10% and 69% for predicting no change", "least_change_taken_as_resolved": "17%"}}, "failed": {"Tauc gap, between like materials": "an error in a change of 29%, against a bar of 9% and 24% for predicting no change"}}, "atoms_in_the_cell": {"Ge": 38, "S": 33, "Se": 29}, "density_g_per_cm3": 3.595, "youngs_modulus_gpa": 19.517, "mean_coordination": 2.74, "mean_bond_length_angstrom": 2.318, "formation_energy_ev_per_atom": -0.221, "static_dielectric_constant": 9.045, "refractive_index": 2.419, "tauc_gap_ev": 1.845, "bulk_modulus_gpa": 16.308, "shear_modulus_gpa": 7.503, "electronic_dielectric_constant": 5.945, "hse06_gap_between_levels_at_gamma_ev": 0.73, "failures": [], "structure_from_the_learned_potential": {"cubic_cell_side_angstrom": 13.983, "positions_angstrom": {"Ge": [[6.793, 8.477, 8.284], [9.256, 0.399, 9.123], [0.171, 13.436, 10.78], [9.087, 7.259, 6.838], [8.101, 7.191, 11.358], [2.772, 1.421, 10.031], [4.627, 2.16, 7.03], [3.246, 12.495, 2.646], [9.975, 13.13, 12.04], [11.092, 1.473, 6.574], [8.585, 1.144, 12.302], [13.89, 13.406, 2.492], [10.456, 11.474, 2.216], [9.698, 3.473, 12.482], [10.34, 5.825, 9.855], [2.996, 7.925, 6.766], [0.389, 0.886, 6.905], [3.834, 11.675, 6.197], [13.817, 2.32, 0.618], [13.444, 6.501, 3.474], [4.608, 10.281, 0.104], [2.426, 9.554, 3.783], [5.347, 1.195, 3.618], [0.311, 10.043, 10.111], [2.557, 6.284, 3.672], [12.647, 2.624, 3.801], [6.995, 12.047, 13.273], [1.189, 6.765, 10.102], [13.511, 11.723, 12.838], [3.211, 4.769, 9.326], [10.669, 8.814, 4.054], [13.22, 5.204, 12.477], [10.882, 4.097, 1.227], [6.082, 6.845, 0.308], [12.818, 10.956, 4.932], [5.532, 4.676, 2.189], [3.225, 11.673, 10.083], [7.732, 0.579, 6.027]], "S": [[4.438, 11.076, 3.935], [12.735, 8.534, 4.885], [3.985, 7.826, 4.513], [6.617, 13.518, 4.424], [0.483, 7.028, 12.192], [10.088, 2.341, 8.351], [5.111, 11.388, 12.212], [7.494, 0.894, 10.344], [12.85, 2.888, 6.076], [10.693, 5.935, 7.657], [11.6, 2.164, 0.351], [3.959, 0.506, 8.409], [10.977, 13.301, 10.063], [3.432, 6.853, 10.081], [10.191, 7.793, 10.861], [8.035, 7.556, 13.523], [10.398, 10.898, 4.822], [8.797, 4.065, 0.585], [5.41, 4.739, 13.921], [2.189, 9.954, 11.3], [0.719, 0.27, 0.591], [0.985, 4.759, 9.177], [10.958, 4.045, 3.451], [7.045, 6.479, 7.318], [1.026, 5.831, 5.178], [6.437, 8.358, 10.492], [1.543, 13.11, 3.98], [6.818, 2.392, 6.955], [6.502, 6.655, 2.491], [9.267, 7.187, 4.633], [3.62, 4.373, 3.251], [12.155, 0.465, 3.407], [12.481, 10.348, 11.303]], "Se": [[4.773, 9.613, 7.658], [12.132, 4.424, 10.47], [8.421, 12.881, 7.495], [8.608, 11.209, 11.805], [2.551, 13.726, 11.675], [13.982, 8.199, 8.673], [2.492, 11.124, 0.873], [12.32, 13.514, 7.04], [3.526, 1.444, 5.09], [4.293, 0.356, 1.677], [0.557, 3.328, 2.659], [11.998, 6.007, 0.339], [0.852, 3.463, 12.836], [0.81, 12.024, 8.833], [8.199, 4.885, 10.597], [3.965, 3.231, 10.955], [1.321, 7.28, 1.973], [4.131, 8.01, 13.661], [8.861, 9.45, 7.704], [10.449, 9.008, 1.753], [13.035, 11.196, 2.289], [7.088, 0.33, 13.942], [9.535, 1.47, 4.81], [11.515, 12.765, 13.756], [6.583, 10.802, 1.294], [6.873, 2.889, 2.994], [4.064, 4.46, 7.171], [0.391, 1.617, 9.431], [1.828, 10.122, 6.265]]}}, "structure_relaxed_by_dft": {"cubic_cell_side_angstrom": 14.131, "positions_angstrom": {"Ge": [[6.943, 8.477, 8.453], [9.391, 0.322, 9.204], [14.041, 13.613, 11.409], [9.237, 7.326, 6.916], [8.218, 7.142, 11.532], [2.64, 1.418, 9.947], [4.655, 2.153, 7.065], [3.275, 12.635, 2.675], [10.101, 13.155, 12.201], [11.221, 1.548, 6.636], [8.731, 1.065, 12.425], [14.032, 13.551, 2.496], [10.659, 11.607, 1.944], [9.861, 3.385, 12.531], [10.477, 5.8, 9.953], [3.029, 8.187, 7.035], [0.438, 0.896, 6.773], [4.241, 11.826, 6.444], [14.036, 2.291, 0.572], [13.57, 6.726, 3.512], [4.632, 10.424, 0.109], [2.389, 9.853, 4.105], [5.42, 1.223, 3.614], [0.134, 10.147, 10.273], [2.537, 6.493, 3.769], [12.811, 2.64, 3.772], [7.019, 12.144, 13.456], [1.2, 6.894, 10.124], [13.853, 11.557, 13.072], [3.16, 4.811, 9.337], [10.831, 8.996, 4.12], [13.439, 5.196, 12.525], [11.076, 4.083, 1.136], [6.097, 6.943, 0.318], [12.887, 11.171, 5.058], [5.501, 4.803, 2.255], [2.817, 11.925, 10.035], [7.849, 0.681, 6.043]], "S": [[4.441, 11.235, 4.018], [12.898, 8.693, 4.962], [3.92, 8.053, 4.684], [6.769, 13.744, 4.412], [0.532, 7.045, 12.256], [10.21, 2.307, 8.484], [5.092, 11.619, 12.413], [7.632, 0.822, 10.444], [13.008, 2.921, 6.044], [10.834, 5.972, 7.746], [11.817, 2.128, 0.331], [4.041, 0.489, 8.447], [11.018, 13.233, 10.149], [3.466, 6.921, 10.079], [10.294, 7.758, 10.985], [8.133, 7.484, 13.713], [10.519, 11.016, 4.989], [8.977, 3.962, 0.5], [5.347, 4.849, 0.003], [2.098, 10.089, 11.35], [0.734, 0.205, 0.554], [0.94, 4.902, 9.194], [11.161, 4.101, 3.379], [7.2, 6.513, 7.414], [0.96, 5.928, 5.193], [6.55, 8.309, 10.662], [1.554, 13.255, 3.982], [6.853, 2.447, 6.986], [6.489, 6.789, 2.522], [9.448, 7.313, 4.703], [3.643, 4.563, 3.429], [12.286, 0.485, 3.392], [12.593, 10.168, 11.646]], "Se": [[4.953, 9.686, 7.923], [12.301, 4.411, 10.54], [8.565, 13.076, 7.452], [8.678, 11.252, 12.07], [2.451, 13.928, 11.715], [0.005, 8.346, 8.711], [2.498, 11.162, 0.981], [12.395, 13.719, 7.035], [3.594, 1.445, 5.075], [4.397, 0.307, 1.68], [0.609, 3.305, 2.63], [12.197, 5.994, 0.237], [0.907, 3.421, 12.907], [0.359, 12.296, 9.252], [8.321, 4.842, 10.726], [3.884, 3.229, 10.905], [1.347, 7.473, 2.03], [4.188, 8.141, 13.756], [8.999, 9.487, 7.867], [10.683, 9.06, 1.784], [13.171, 11.34, 2.376], [7.261, 0.281, 14.116], [9.626, 1.74, 4.902], [11.708, 12.745, 13.891], [6.598, 10.889, 1.332], [6.871, 2.977, 2.957], [3.997, 4.441, 7.168], [0.486, 1.836, 9.066], [2.071, 10.558, 6.647]]}}, "run_times": ["melt and quench on a learned NEP in LAMMPS, and an anneal on PET-MAD-S 1.6, 6 runs (100 atoms): 954 to 1,520 s each on 4 vCPUs (AMD EPYC).", "r²SCAN+rVV10 relaxation in VASP, 6 runs (100 atoms): 445 to 4,127 s each on 16 vCPUs (AMD EPYC, Intel Xeon).", "r²SCAN response to a field in VASP, 4 runs (100 atoms): 1,150 to 3,476 s each on 16 vCPUs (AMD EPYC, Intel Xeon).", "r²SCAN+rVV10 force constants in VASP, 4 runs (100 atoms): 576 to 893 s each on 16 vCPUs (AMD EPYC).", "r²SCAN+rVV10 elastic constants in VASP, 6 runs (100 atoms): 685 to 1,287 s each on 16 vCPUs (AMD EPYC, Intel Xeon).", "HSE06 levels in VASP, 4 runs (100 atoms): 119 to 398 s each on 16 vCPUs (AMD EPYC).", "r²SCAN optical spectrum in VASP, 4 runs (100 atoms): 612 to 1,298 s each on 16 vCPUs (AMD EPYC, Intel Xeon)."]}